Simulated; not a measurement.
{"reaction": "Sr(NMe2)2 → SrH(NMe2) + MeN=CH2", "what": "β-Hydride elimination from NMe2 in bis(dimethylamido)strontium, in the gas", "ligands": {"NMe2": "dimethylamido"}, "about": "Each species is calculated as one uncharged molecule in vacuum, in its lowest form found, whatever its form in a real solid, liquid or vapour. Molecules are chosen to fill series, and some have never been made.", "series": ["β-Hydride elimination from NMe2 in M(NMe2)2, in the gas", "β-Hydride elimination from X in SrX2, in the gas"], "method": {"program": "The DFT code, in Gaussian basis sets, with all electrons and scalar relativity (X2C).", "structures": "Shapes, conformers and spins were searched with the learned potential OrbMol-v2. The lowest few of each spin were then relaxed in PBE0-D3(BJ), which also gave the harmonic vibrations. That used x2c-TZVPPall on C and H, and the energies' basis on other atoms.", "energies": "Single points on those structures, each with a search for lower electronic states, in x2c-TZVPPall (quadruple zeta from K on) with added diffuse functions, and with no counterpoise correction. Open shells are unrestricted, and so is a singlet where that lowers it. Each species has the spin that is lowest in ωB97M-V, which is the main method. ωB97M(2) is a double hybrid.", "CCSD(T)": "On restricted Hartree–Fock orbitals, in x2c-TZVPPall, plus MP2's change on going to x2c-QZVPPall with added diffuse functions. Hf to Hg instead have cc-pwCVTZ-PP and cc-pwCVQZ-PP, with core potentials. The valence is correlated, with any shells just under it, and the rest is frozen. It isn't extrapolated to a complete basis.", "thermal_terms": "An ideal gas at 1 bar, of rigid rotors with PBE0-D3(BJ)'s unscaled harmonic vibrations. The entropy of modes under about 100 cm⁻¹ is damped by Grimme's formula. Only one conformer counts, so entropies and free energies of floppy molecules are rough. All the methods share these terms, and the spin–orbit shift.", "charges_and_bond_orders": "Intrinsic charges and spin populations come from the DFT code's own form of intrinsic atomic orbitals, and bond orders are Wiberg–Mayer indices in similar orbitals.", "spin_orbit_coupling": "Its shift is that of self-consistent two-component PBE0, in a triple-zeta basis with spin–orbit core potentials on heavy atoms. A light degenerate radical has its first-order lowering instead, and a free F, Cl or Br atom has its hydride's shift plus that lowering (an atom's from the DFT code's built-in PBE atom)."}, "check_against_measurements": "This kind of step is unchecked, as the check had no such case. On 16 measured enthalpies of reductive elimination (of H2, CH4, SiH4 or a halogen, mostly from groups 13 and 14), ωB97M-V is off by a mean of 11 kJ/mol (3.7%), and passes the marks that were set beforehand.", "check_of_the_search": "Of 139 random reactions that were searched again, with 2.5 times the effort and other random starts, 0 of 263 species and 2 of 32 saddles came out over 4 kJ/mol lower. The largest fall in a barrier was 41 kJ/mol (13%). The reaction enthalpies moved by a mean of 0.1 kJ/mol (0.04%). That leaves out 1 whose repeat hadn't ended.", "products_less_reactants": {"enthalpy_at_298_K_kJ_per_mol": {"ωB97M-V": 155.2, "PBE0-D3(BJ)": 171.6, "r²SCAN-D4": 168.5, "ωB97M(2)": 161.3, "CCSD(T)": 162.5}, "agreement": "The 5 values agree on its sign. They span 16 kJ/mol, or 11% of ωB97M-V's.", "its_parts_kJ_per_mol": {"ωB97M-V electronic energy": 173.9, "spin–orbit shift": 0.0, "PBE0-D3(BJ) zero-point energy": -19.5, "heating to 298 K": 0.7}, "PBE0-D3(BJ)_entropy_at_298_K_J_per_mol_K": 171, "ωB97M-V_Gibbs_energy_at_1_bar_kJ_per_mol": {"298 K": 104, "500 K": 67, "700 K": 29}, "D3(BJ)_dispersion's_part_of_PBE0's_value_kJ_per_mol": 8.0}, "barrier": {"path": "One step, in the reactant's spin, in which a hydrogen moves from the ligand's β carbon to the centre, through a four-membered ring. No other mechanism was searched, and one may be faster.", "search": "It's the lowest found in 24 tries with the learned potential OrbMol-v2, refined in PBE0-D3(BJ). It was followed downhill to both sides in PBE0-D3(BJ) too.", "check_against_measurements": "This reaction counts as unchecked, as the check had too few cases like it. A check on 9 measured activation energies (of β-hydride elimination from alkyls of B, Al and Ga, and of the decay of SiH4, Si2H6 and GeH4) missed its marks, as only 5 gave a saddle in PBE0. With ωB97M-V added for such saddles, 9 of the same cases give one, and ωB97M-V is off by a mean of 10 kJ/mol (6.3%), and most on Si2H6, whose saddle lies under its products. Its changes between like molecules are 83% off, and too few are clear for a verdict.", "notes": ["In enthalpy the saddle lies below the separate products, so parting those takes more than this barrier."], "from_the_separate_reactants_to_the_saddle_without_tunnelling": {"enthalpy_at_298_K_kJ_per_mol": {"ωB97M-V": 89.3, "PBE0-D3(BJ)": 101.2, "r²SCAN-D4": 93.1, "ωB97M(2)": 93.9, "CCSD(T)": 89.9}, "agreement": "The 5 values agree on its sign. They span 12 kJ/mol, or 13% of ωB97M-V's.", "its_parts_kJ_per_mol": {"ωB97M-V electronic energy": 104.9, "spin–orbit shift": 0.0, "PBE0-D3(BJ) zero-point energy": -15.0, "heating to 298 K": -0.6}, "PBE0-D3(BJ)_entropy_at_298_K_J_per_mol_K": 4, "ωB97M-V_Gibbs_energy_at_1_bar_kJ_per_mol": {"298 K": 88, "500 K": 87, "700 K": 85}, "D3(BJ)_dispersion's_part_of_PBE0's_value_kJ_per_mol": -2.9}, "saddle_in_PBE0-D3(BJ)": {"imaginary_wavenumber_cm⁻¹": 160, "breaking": [{"bond": "C–H", "length_Å": 2.494, "order": 0.12}, {"bond": "Sr–N", "length_Å": 2.568, "order": 0.12}], "forming": [{"bond": "Sr–H", "length_Å": 2.224, "order": 0.39}], "moving_hydrogen's_intrinsic_charge_e": -0.69, "centre's_intrinsic_charge_e": 1.73, "atoms_Å": "Sr 0.000 0.000 0.000; C 0.874 2.562 -1.303; N 0.404 1.588 -1.977; C -0.823 1.802 -2.716; H 0.418 3.555 -1.297; H 0.309 1.939 1.045; H 1.798 2.448 -0.748; H -1.615 1.163 -2.309; H -0.672 1.503 -3.755; H -1.158 2.844 -2.685; C -1.938 -1.775 -1.600; N -2.027 -0.956 -0.428; C -3.377 -0.905 0.047; H -2.567 -1.421 -2.440; H -2.224 -2.831 -1.431; H -0.905 -1.805 -1.996; H -3.773 -1.898 0.331; H -3.454 -0.265 0.931; H -4.083 -0.503 -0.704"}}, "rates": {"method": "Transition-state theory for this one path, with no tunnelling or recrossing. It's capped where the step or its reverse would outrun the collisions of hard spheres 5 Å across. It's the forward rate alone, in the high-pressure limit, so a small molecule at a reactor's pressure can be far slower, and a surface far faster. The rates aren't checked against measurements, and an error of 10 kJ/mol changes one 8-fold at 300 °C. The methods share their entropies, whose error can be tenfold too, and isn't in the spread.", "200 °C": {"log10_of_the_rate_per_s": {"ωB97M-V": 1.9, "PBE0-D3(BJ)": 0.1, "r²SCAN-D4": 0.4, "ωB97M(2)": 1.2, "CCSD(T)": 1.1}, "spread_across_methods_in_powers_of_ten": 1.8, "in_ωB97M-V": {"set_by": "the products' parting", "ΔH_kJ_per_mol": 154, "log10_of_the_prefactor_of_exp(−ΔH/RT)_per_s": 19.0}}, "300 °C": {"log10_of_the_rate_per_s": {"ωB97M-V": 5.0, "PBE0-D3(BJ)": 3.5, "r²SCAN-D4": 3.7, "ωB97M(2)": 4.4, "CCSD(T)": 4.3}, "spread_across_methods_in_powers_of_ten": 1.5, "in_ωB97M-V": {"set_by": "the products' parting", "ΔH_kJ_per_mol": 154, "log10_of_the_prefactor_of_exp(−ΔH/RT)_per_s": 19.0}}, "400 °C": {"log10_of_the_rate_per_s": {"ωB97M-V": 6.5, "PBE0-D3(BJ)": 5.6, "r²SCAN-D4": 6.1, "ωB97M(2)": 6.2, "CCSD(T)": 6.5}, "spread_across_methods_in_powers_of_ten": 0.9, "in_ωB97M-V": {"set_by": "the saddle", "ΔH_kJ_per_mol": 90, "log10_of_the_prefactor_of_exp(−ΔH/RT)_per_s": 13.5}}}, "species": [{"species": "Sr(NMe2)2", "name": "bis(dimethylamido)strontium", "formula": "C4H12N2Sr", "spin": "singlet", "starts_relaxed": {"by the learned potential": 32, "by DFT, until clearly higher": 3}, "in_PBE0-D3(BJ)": {"bonds_to_the_centre": [{"ligand": "NMe2", "count": 2, "distances_Å": {"Sr–N": 2.278}, "bond_order": 0.34, "relaxed_force_constant_N_per_m": 160, "ligand's_intrinsic_charge_e": -0.94}], "angles_degrees": {"N–Sr–N": [128]}, "centre's_charge_e": {"intrinsic": 1.88, "Bader": 1.56}, "dipole_moment_D": 4.96, "highest_filled_level_eV": -4.64, "orbital_gap_eV": 3.2, "zero_point_energy_kJ_per_mol": 415.9, "entropy_at_298_K_J_per_mol_K": 439, "strongest_harmonic_infrared_bands_[cm⁻¹,km/mol]": [[967, 252], [1217, 144], [2880, 388], [2901, 667], [2921, 482]], "atoms_Å": "Sr 0.000 0.000 0.000; C 2.488 0.674 -2.351; N 1.610 0.997 -1.266; C 1.805 2.355 -0.854; H 3.556 0.785 -2.089; H 2.344 -0.363 -2.671; H 2.326 1.311 -3.241; H 1.135 2.625 -0.015; H 1.598 3.098 -1.649; H 2.830 2.571 -0.496; C -0.543 -3.318 -0.928; N -0.773 -2.139 -0.148; C -1.792 -2.378 0.830; H -1.444 -3.657 -1.473; H -0.215 -4.181 -0.319; H 0.236 -3.142 -1.677; H -1.541 -3.180 1.550; H -1.985 -1.477 1.444; H -2.772 -2.656 0.396"}}, {"species": "SrH(NMe2)", "name": "(dimethylamido)hydridostrontium", "formula": "C2H7NSr", "spin": "singlet", "starts_relaxed": {"by the learned potential": 24, "by DFT, until clearly higher": 2}, "in_PBE0-D3(BJ)": {"bonds_to_the_centre": [{"ligand": "H", "count": 1, "distances_Å": {"Sr–H": 2.174}, "bond_order": 0.57, "relaxed_force_constant_N_per_m": 78, "ligand's_intrinsic_charge_e": -0.71}, {"ligand": "NMe2", "count": 1, "distances_Å": {"Sr–N": 2.259}, "bond_order": 0.34, "relaxed_force_constant_N_per_m": 170, "ligand's_intrinsic_charge_e": -0.95}], "angles_degrees": {"H–Sr–N": [127]}, "centre's_charge_e": {"intrinsic": 1.66, "Bader": 1.52}, "dipole_moment_D": 5.46, "highest_filled_level_eV": -4.98, "orbital_gap_eV": 3.46, "zero_point_energy_kJ_per_mol": 217.2, "entropy_at_298_K_J_per_mol_K": 350, "strongest_harmonic_infrared_bands_[cm⁻¹,km/mol]": [[104, 304], [282, 247], [1180, 525], [2914, 237], [2925, 263]], "atoms_Å": "Sr 0.000 0.000 0.000; H -1.978 0.892 -0.131; C 0.479 -1.592 3.046; N 0.865 -1.159 1.735; C 2.200 -1.585 1.435; H 1.132 -1.188 3.840; H -0.541 -1.269 3.275; H 0.505 -2.690 3.159; H 2.510 -1.261 0.421; H 2.330 -2.683 1.448; H 2.964 -1.177 2.123"}}, {"species": "MeN=CH2", "name": "N-methylmethanimine", "formula": "C2H5N", "smiles": "C=NC", "spin": "singlet"}], "run_times": ["search over shapes, conformers and spins, with the learned potential OrbMol-v2, 3 runs (8 to 19 atoms): 23 to 120 s each on 4 vCPUs (AMD EPYC).", "PBE0-D3(BJ) relaxations and vibrations, in the DFT code (19 atoms): 288 s on 8 vCPUs (AMD EPYC).", "single points in four functionals, with PBE0's charges and bond orders, in the DFT code, 2 runs (19 atoms): 152 to 175 s each on 8 vCPUs (AMD EPYC).", "PBE0-D3(BJ) relaxations and vibrations, in the DFT code, 2 runs (8 to 11 atoms): 34 to 152 s each on 4 vCPUs (AMD EPYC).", "single points in four functionals, with PBE0's charges and bond orders, in the DFT code, 2 runs (8 to 11 atoms): 23 to 108 s each on 4 vCPUs (AMD EPYC).", "PBE0 single points without and with spin–orbit coupling, in the DFT code, 2 runs (19 atoms): 12 to 14 s each on 8 vCPUs (AMD EPYC).", "CCSD(T) in a triple-zeta basis, and MP2 in a quadruple-zeta one, in the DFT code, 3 runs (11 to 19 atoms): 46 to 597 s each on 16 vCPUs (AMD EPYC).", "PBE0 single points without and with spin–orbit coupling, in the DFT code, 2 runs (8 to 11 atoms): 4 to 9 s each on 4 vCPUs (AMD EPYC).", "CCSD(T) in a triple-zeta basis, and MP2 in a quadruple-zeta one, in the DFT code (8 atoms): 6 s on 8 vCPUs (AMD EPYC).", "search for the saddle point, with the learned potential OrbMol-v2 (19 atoms): 324 s on 4 vCPUs (AMD EPYC).", "PBE0-D3(BJ) saddle search and vibrations, in the DFT code (19 atoms): 588 s on 8 vCPUs (AMD EPYC)."]}